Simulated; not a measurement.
{"defect": "a vacancy of O", "place": "3.0 Å into the amorphous ZrO₂ from interface 2, amorphous ZrO₂ over amorphous SiO₂", "stack": "amorphous ZrO₂ on amorphous SiO₂", "series": ["the O vacancy in a stack of amorphous ZrO₂ on amorphous SiO₂, by its depth at interface 2, amorphous ZrO₂ over amorphous SiO₂"], "model": "The clean cell has 225 atoms and is 11.0 × 11.0 Å in the plane. It repeats 12 Å of amorphous ZrO₂ and 12 Å of amorphous SiO₂, with no vacuum. The periodic stack has 12 Å of amorphous ZrO₂ and 12 Å of amorphous SiO₂, with two abrupt interfaces and no hydrogen. Both glasses were melted and quenched together, with walls to keep their cations from mixing, on the learned potential NEP89, and then annealed on the learned potential PET-MAD, while a restraint kept the layers from polarising along the normal. This one was chosen from 12 that r²SCAN relaxed, by their energies, gaps, built-in fields and odd coordinations. It was made with Hf, of which Zr then replaced all. r²SCAN aged it by keeping whichever of 483 local disturbances lowered it, and relaxed its atoms and its period at a fixed area. It is one model of many possible local structures.", "method": "Plane-wave PAW DFT in our DFT code, with waves that fade out about a cutoff of 510 eV and end at 561, the one k-point (¼, ¼, ¼) and 0.01 eV of Gaussian smearing. The meta-GGA r²SCAN and the screened hybrid HSE06 each relaxed all the atoms, at a fixed lattice. The learned potential PET-MAD, which knows no charge, relaxed 40 starts near this site and proposed 10 forms. Rough neutral single points, and then the relaxed states' orbitals, suggested which charges could be stable with the Fermi level between about -0.2 and 5.3 eV on HSE06's scale below. No charge past ±4 was tried, nor past ±2 in a cell that differs from the clean one only by an O atom or an added H. r²SCAN relaxed the likeliest forms, and some that were built by rule, with the charge +2, +1, 0, −1 or −2. In each charge that it held, it also relaxed any new form among the lowest two that another learned potential found from those forms and 32 or more distortions. That search had two rounds, whose starts and forms are counted together, repeats included. The second had more and other distortions, and handed up to twice as many forms to r²SCAN. HSE06 relaxed the lowest of them and further starts, with the charge +2, +1 or 0. Each charge's lowest state was then solved again, in every functional, with a free spin and a search for lower electronic states. A charge counts only if it stays at the defect. Its periodic images are removed by this study's own solution of Komsa and Pasquarello's model, with a Gaussian charge and a fitted dipole between layers of calculated permittivity, lined up at the far atoms. As a check, HSE06 relaxed each state again in a cell of twice the area, without that search. A layer's band edges are calculated apart, in the same functional on a k-mesh, and lined up by the potential at its inner atoms. They are the bulk material's, and lack a thin layer's confinement, though a monolayer's are those of the lone sheet. A crystal's have r²SCAN's shift from spin–orbit coupling, which nothing else has, and a glass's lie in the tails of its bands. No energy has vibrations or temperature.", "known_errors": "Against 10 measured levels of dangling bonds at Si and SiC under SiO₂, HSE06 was 0.58 eV off on average (28% of the gap). That failed our check, as it did no better between like cases than predicting no change. On Si its +1/0 levels were on average 0.31 eV too low (28%), and its 0/−1 levels 0.13 eV too high (12%). On SiC those of a C adatom over a second-layer C, which may not be the measured centre, were 2.01 eV too high (62%). Against 46 measured levels of main-group defects in bulk crystals, placed in the middle of such stacks' channels, HSE06 gave a value for 43, and was 0.13 eV off on average (7% of the gap). That missed our marks, but beat predicting no change between like cases. Against 24 measured levels of transition metals placed likewise, HSE06 was 0.18 eV off on average (13% of the gap). That passed our check. Against 9 measured levels in insulators, which are less surely assigned, HSE06 gave a value for 7, and was 0.54 eV off on average (8% of the insulator's calculated gap), mostly too low. That missed our marks, but beat predicting no change between like cases. Against 36 measured valence offsets at insulators, HSE06 was 0.73 eV off on average (36% of their size), mostly too low. That missed our marks, but beat predicting no change between like cases. HSE06's isotropic hyperfine couplings were a median of 22% from 9 measured ones. That missed our marks, but beat predicting no change between like cases. A 4×4 k-mesh moved r²SCAN's formation energies of seven defects by up to 0.03 eV (about 1%) in a stack on Si that is 12 Å wide, and a Si vacancy's by 0.18 eV (about 5%) in one of 11 Å. The search for forms had one round unless the method says two, and it can miss a lower one, above all in a glass. After one round, a harder search put some charge over 0.1 eV lower in r²SCAN in 18 of 70 random defects, by 0.55 eV on average (19% of those formation energies) and up to 1.3. After two, a third round did so in 8 of 50 others, by 0.47 eV on average (23% of those formation energies) and up to 1.0. A state with fewer than two unpaired electrons had our DFT code's light search for lower electronic states, and its standard one lowered none of 180 such states. In 139 defects, VASP's r²SCAN levels on the same structures differed by 0.02 eV on average (0.8% of the first layer's HSE06 gap).", "notes": ["No vacancy was annealed. An ionic glass can close up around an ionised one, so charge +2 may reach lower forms, which would raise its levels. In two bulk cells of amorphous IGZO, anneals gained 0.5 to 0.9 eV, though much of that may have been the glass's own ageing.", "A level within about 1 eV of an edge of amorphous ZrO₂ may be that of a carrier which the glass traps by itself, beside the defect.", "At a level outside the gap of amorphous ZrO₂, one of the two charges would in time give its carrier to those bands. It stays at the defect here, since this thin cell's gap is wider or its own atoms hold it.", "In the cell of twice the area, the stack rearranged far from the defect in charge +2, so that gives no check."], "conventions": "Edges, levels and orbitals count from each functional's own valence edge of amorphous ZrO₂, where that layer comes nearest to the defect. A formation energy has the Fermi level there, and exchanges atoms with O₂ molecules. Atoms keep their numbers in the clean stack. The near atoms' places count from the defect's centre, with z across the layers. Each is at its periodic image nearest that, so a bond may cross the cell's edge. An IAO charge is an atom's charge in our DFT code's intrinsic atomic orbitals. A distortion includes any shift of whole layers against each other, which so small a cell can exaggerate.", "the_site_in_the_clean_stack_in_HSE06": {"atoms": [{"atom": "O89", "bonds_angstrom": ["Zr 1.972", "Zr 2.296", "Zr 2.327", "Zr 2.738"], "bond_angles_degrees": [85.5, 93.6, 96.2, 106.2, 139.7, 147.6], "iao_charge": -0.8}], "distances_between_its_neighbours_angstrom": [3.14, 3.44, 3.47, 3.76, 4.1, 4.76]}, "band_edges_eV": {"HSE06": {"amorphous ZrO₂": {"valence": 0.0, "conduction": 5.06}, "amorphous SiO₂": {"valence": -0.51, "conduction": 6.96}}, "HISS": {"amorphous ZrO₂": {"valence": 0.0, "conduction": 5.85}, "amorphous SiO₂": {"valence": -0.63, "conduction": 7.91}}, "TASK": {"amorphous ZrO₂": {"valence": 0.0, "conduction": 4.67}, "amorphous SiO₂": {"valence": -0.51, "conduction": 7.99}}, "r²SCAN": {"amorphous ZrO₂": {"valence": 0.0, "conduction": 3.99}, "amorphous SiO₂": {"valence": -0.41, "conduction": 5.95}}}, "lowest held charges as the Fermi level rises through the gap of amorphous ZrO₂": {"HSE06": ["+2", "0"], "HISS": ["+2", "0"], "TASK": ["+2", "0"], "r²SCAN": ["+2", "0"]}, "charge_transition_levels": [{"charges": "+2/+1", "eV": {"HSE06": 5.25, "HISS": 5.9, "TASK": 4.69, "r²SCAN": 4.29}, "against amorphous ZrO₂": {"over the conduction edge": ["HSE06", "HISS", "TASK", "r²SCAN"]}, "in_HSE06": {"both_charges_can_be_the_lowest": false, "note": "The two charges differ in their bonds, so the distortion and any relaxation energy include that rebonding, which may have a barrier.", "from the edges of amorphous ZrO₂, eV": {"over_valence": 5.25, "under_conduction": -0.19}, "from the edges of amorphous SiO₂, eV": {"over_valence": 5.76, "under_conduction": 1.71}, "at the fixed atoms of charge +1": {"vertical_level_eV": 3.14, "relaxation_energy_eV": 2.11}}}, {"charges": "+2/0", "eV": {"HSE06": 4.82, "HISS": 5.49, "TASK": 4.35, "r²SCAN": 3.94}, "against amorphous ZrO₂": {"in the gap": ["HSE06", "HISS", "TASK", "r²SCAN"]}, "in_HSE06": {"both_charges_can_be_the_lowest": true, "note": "The two charges differ in their bonds, so the distortion and any relaxation energy include that rebonding, which may have a barrier.", "from the edges of amorphous ZrO₂, eV": {"over_valence": 4.82, "under_conduction": 0.24}, "from the edges of amorphous SiO₂, eV": {"over_valence": 5.33, "under_conduction": 2.14}}}, {"charges": "+1/0", "eV": {"HSE06": 4.39, "HISS": 5.07, "TASK": 4.01, "r²SCAN": 3.6}, "against amorphous ZrO₂": {"in the gap": ["HSE06", "HISS", "TASK", "r²SCAN"]}, "in_HSE06": {"both_charges_can_be_the_lowest": false, "mass_weighted_distortion_angstrom_root_u": 3.4, "from the edges of amorphous ZrO₂, eV": {"over_valence": 4.39, "under_conduction": 0.67}, "from the edges of amorphous SiO₂, eV": {"over_valence": 4.9, "under_conduction": 2.57}, "at the fixed atoms of charge +1": {"vertical_level_eV": 5.28, "relaxation_energy_eV": 0.89}, "at the fixed atoms of charge 0": {"vertical_level_eV": 3.37, "relaxation_energy_eV": 1.02}, "eV in a cell of twice the area": 4.38}}], "U = E(q+1) + E(q−1) − 2E(q), in eV, by q": {"+1": {"HSE06": -0.86, "HISS": -0.83, "TASK": -0.68, "r²SCAN": -0.7}}, "charge_states": [{"charge": "+2", "formation_energy_eV": {"HSE06": -3.81, "HISS": -4.7, "r²SCAN": -1.84}, "in_HSE06": {"net_spin_moment_mu_B": 0, "atoms": [{"atom": "Zr26", "bonds_angstrom": {"O183": 1.911, "O202": 2.076, "O211": 2.144, "O221": 2.144, "O99": 2.243, "O178": 2.297, "O54": 2.725}, "iao_charge": 1.56, "iao_charge_in_the_clean_stack": 1.57}, {"atom": "Zr31", "bonds_angstrom": {"O105": 2.06, "O187": 2.068, "O115": 2.09, "O223": 2.145, "O203": 2.158, "O103": 2.17, "O85": 2.561}, "iao_charge": 1.62, "iao_charge_in_the_clean_stack": 1.62}, {"atom": "Zr2", "bonds_angstrom": {"O103": 2.018, "O97": 2.031, "O120": 2.053, "O108": 2.075, "O211": 2.177, "O105": 2.248}, "iao_charge": 1.59, "iao_charge_in_the_clean_stack": 1.58}, {"atom": "Zr28", "bonds_angstrom": {"O75": 2.004, "O183": 2.006, "O216": 2.09, "O92": 2.117, "O115": 2.119, "O212": 2.189}, "iao_charge": 1.65, "iao_charge_in_the_clean_stack": 1.64}, {"atom": "Zr5", "bonds_angstrom": {"O218": 2.068, "O212": 2.124, "O63": 2.13, "O54": 2.137, "O214": 2.151, "O213": 2.292, "O170": 2.304}, "iao_charge": 1.65, "iao_charge_in_the_clean_stack": 1.66}, {"atom": "O183", "bonds_angstrom": {"Zr26": 1.911, "Zr28": 2.006}, "bond_angles_degrees": [146.9], "iao_charge": -0.75, "iao_charge_in_the_clean_stack": -0.77}, {"atom": "Zr27", "bonds_angstrom": {"O157": 1.949, "O81": 1.958, "O223": 2.06, "O178": 2.121, "O99": 2.382, "O105": 2.707}, "iao_charge": 1.68, "iao_charge_in_the_clean_stack": 1.69}, {"atom": "O70", "bonds_angstrom": {"Zr4": 2.103, "Zr12": 2.107, "Zr13": 2.216}, "bond_angles_degrees": [101.3, 105.6, 137.0], "iao_charge": -0.84, "iao_charge_in_the_clean_stack": -0.86}], "distances_across_the_defect_angstrom": {"Zr31–Zr2": 3.35, "Zr26–Zr2": 3.58, "Zr26–Zr28": 3.75, "Zr31–Zr28": 3.92, "Zr26–Zr31": 4.44, "Zr2–Zr28": 4.82}, "new_bonds_angstrom": {"Zr13–O70": 2.22, "Zr26–O54": 2.73, "Zr27–O105": 2.71}, "broken_bonds_angstrom": {"Zr5–O183": 3.98, "Zr27–O70": 3.17, "Zr32–O54": 3.01}, "largest_move_of_a_host_atom_angstrom": {"within 5 Å": 1.61, "beyond": 0.81}, "included_correction_for_periodic_images_eV": -0.01, "near_atoms_angstrom": {"O183": [-0.83, -0.8, -0.35], "O105": [0.86, 1.62, 0.28], "Zr26": [-2.09, 0.52, 0.21], "Zr2": [0.92, 0.38, 2.15], "O103": [2.22, -0.53, 0.91], "Zr31": [2.2, 0.62, -0.93], "O115": [1.48, -1.2, -1.66], "O211": [-1.22, 0.79, 2.15], "Zr28": [-0.37, -2.23, -1.68], "O178": [-1.76, 1.36, -1.9], "O108": [0.05, -1.41, 2.74], "O99": [-1.52, 2.69, 0.23], "O223": [1.23, 1.71, -2.5], "Zr27": [-0.3, 2.9, -1.81], "O202": [-3.12, -0.92, 1.29], "O92": [-0.09, -3.55, -0.05], "Zr29": [0.09, 3.39, 1.41], "O97": [1.04, 2.3, 2.81], "O75": [-0.68, -1.53, -3.53], "O54": [-3.46, -0.58, -1.87], "O187": [3.86, -0.61, -1.06], "O221": [-3.93, 1.59, -0.04], "O203": [3.85, 1.86, -0.3], "O81": [0.54, 4.23, -0.64], "O212": [-2.25, -3.35, -1.57], "O120": [2.17, 0.08, 3.76], "O85": [3.05, 0.2, -3.31], "O216": [0.77, -3.82, -2.4], "Zr13": [-1.98, -4.34, 0.35], "Zr12": [-3.37, 3.61, 0.4], "Zr5": [-4.21, -2.55, -1.51], "O157": [-0.36, 3.76, -3.55], "O218": [-3.82, -3.52, 0.28], "O63": [-5.4, -1.7, 0.04], "O70": [-2.55, 4.98, -0.99], "O213": [-3.73, -3.28, -3.62], "O170": [5.14, -2.2, -3.08], "Zr4": [-3.14, -5.13, -2.8], "O214": [-5.04, -4.51, -1.81]}}}, {"charge": "+1", "formation_energy_eV": {"HSE06": 1.44, "HISS": 1.2, "r²SCAN": 2.45}, "in_HSE06": {"net_spin_moment_mu_B": 1, "atoms": [{"atom": "Zr26", "bonds_angstrom": {"O183": 2.047, "O202": 2.061, "O221": 2.119, "O211": 2.223, "O178": 2.252, "O99": 2.341}, "iao_charge": 1.39, "iao_charge_in_the_clean_stack": 1.57}, {"atom": "Zr31", "bonds_angstrom": {"O105": 2.031, "O187": 2.11, "O115": 2.118, "O223": 2.172, "O103": 2.194, "O203": 2.21, "O85": 2.387}, "iao_charge": 1.58, "iao_charge_in_the_clean_stack": 1.62}, {"atom": "Zr2", "bonds_angstrom": {"O103": 2.032, "O97": 2.052, "O120": 2.085, "O108": 2.109, "O211": 2.161, "O105": 2.18}, "iao_charge": 1.49, "iao_charge_in_the_clean_stack": 1.58}, {"atom": "Zr28", "bonds_angstrom": {"O75": 2.012, "O183": 2.034, "O115": 2.04, "O216": 2.055, "O92": 2.133, "O212": 2.33}, "iao_charge": 1.59, "iao_charge_in_the_clean_stack": 1.64}], "distances_across_the_defect_angstrom": {"Zr31–Zr2": 3.31, "Zr26–Zr2": 3.62, "Zr26–Zr28": 3.68, "Zr31–Zr28": 3.95, "Zr26–Zr31": 4.4, "Zr2–Zr28": 4.92}, "largest_move_of_a_host_atom_angstrom": {"within 5 Å": 0.36, "beyond": 0.11}, "hirshfeld_spins": {"Zr26": 0.41, "Zr2": 0.14, "Zr31": 0.07, "Zr28": 0.06}, "hyperfine_couplings_MHz": [{"atom": "Zr26", "isotope": "Zr-91", "isotropic": -137.0, "principal_values": [-170.7, -121.1, -119.1]}, {"atom": "O105", "isotope": "O-17", "isotropic": -21.6, "principal_values": [-33.5, -15.7, -15.6]}, {"atom": "O115", "isotope": "O-17", "isotropic": -9.3, "principal_values": [-15.3, -6.2, -6.2]}, {"atom": "Zr2", "isotope": "Zr-91", "isotropic": -0.4, "principal_values": [-9.4, 2.4, 6.0]}], "localised_orbitals": [{"eV": 3.54, "spin": "up", "filling": 1.0, "share_on_the_near_atoms": 0.87, "largest_shares": {"Zr26": 0.35, "Zr2": 0.09, "O105": 0.09}}, {"eV": 4.98, "spin": "down", "filling": 0.0, "share_on_the_near_atoms": 0.58, "largest_shares": {"Zr26": 0.1, "Zr2": 0.09, "Zr29": 0.07, "Zr31": 0.07}}], "included_correction_for_periodic_images_eV": 0.01, "near_atoms_angstrom": {"O105": [1.1, 1.77, 0.43], "Zr26": [-2.13, 0.38, 0.21], "O115": [1.3, -1.17, -1.62], "Zr2": [0.92, 0.45, 2.16], "Zr31": [2.12, 0.66, -0.92], "O103": [2.19, -0.55, 0.91], "O183": [-2.04, -1.37, -0.84], "O211": [-1.21, 0.76, 2.2], "Zr28": [-0.43, -2.25, -1.73], "O178": [-1.89, 1.27, -1.85], "O99": [-1.44, 2.62, 0.29], "O108": [0.07, -1.39, 2.76], "O223": [1.0, 1.77, -2.42], "O92": [0.01, -3.44, -0.02], "O202": [-3.11, -0.92, 1.46], "Zr27": [-0.61, 3.09, -1.79], "Zr29": [0.15, 3.44, 1.4], "O97": [1.06, 2.36, 2.89], "O187": [3.76, -0.65, -1.05], "O75": [-0.79, -1.54, -3.57], "O221": [-3.89, 1.55, 0.06], "O85": [2.87, 0.28, -3.16], "O203": [3.9, 1.85, -0.38], "O120": [2.23, 0.08, 3.74], "O216": [0.61, -3.86, -2.46], "O212": [-2.19, -3.76, -1.57]}}, "change of HSE06's formation energy in a cell of twice the area, eV": 0.02}, {"charge": "0", "formation_energy_eV": {"HSE06": 5.83, "HISS": 6.27, "r²SCAN": 6.05}, "in_HSE06": {"net_spin_moment_mu_B": 0, "atoms": [{"atom": "Zr26", "bonds_angstrom": {"O183": 2.041, "O202": 2.074, "O221": 2.152, "O211": 2.226, "O178": 2.239, "O99": 2.341}, "iao_charge": 1.35, "iao_charge_in_the_clean_stack": 1.57}, {"atom": "Zr31", "bonds_angstrom": {"O105": 2.04, "O115": 2.09, "O187": 2.152, "O103": 2.162, "O223": 2.167, "O203": 2.408, "O85": 2.602}, "iao_charge": 1.39, "iao_charge_in_the_clean_stack": 1.62}, {"atom": "Zr2", "bonds_angstrom": {"O103": 2.038, "O97": 2.077, "O108": 2.128, "O120": 2.144, "O211": 2.145, "O105": 2.178}, "iao_charge": 1.38, "iao_charge_in_the_clean_stack": 1.58}, {"atom": "Zr28", "bonds_angstrom": {"O75": 2.023, "O115": 2.028, "O183": 2.037, "O216": 2.084, "O92": 2.122, "O212": 2.377}, "iao_charge": 1.52, "iao_charge_in_the_clean_stack": 1.64}], "distances_across_the_defect_angstrom": {"Zr31–Zr2": 3.15, "Zr26–Zr2": 3.52, "Zr26–Zr28": 3.55, "Zr31–Zr28": 3.76, "Zr26–Zr31": 4.16, "Zr2–Zr28": 4.81}, "largest_move_of_a_host_atom_angstrom": {"within 5 Å": 0.14, "beyond": 0.07}, "localised_orbitals": [{"eV": 3.67, "spin": "both", "filling": 1.0, "share_on_the_near_atoms": 0.88, "largest_shares": {"Zr26": 0.23, "Zr31": 0.15, "Zr2": 0.12, "O105": 0.07}}], "included_correction_for_periodic_images_eV": 0.0, "near_atoms_angstrom": {"Zr26": [-2.04, 0.37, 0.18], "Zr31": [1.98, 0.57, -0.87], "Zr2": [0.91, 0.48, 2.1], "O105": [1.26, 1.91, 0.5], "O115": [1.37, -1.25, -1.68], "O103": [2.25, -0.55, 0.96], "O211": [-1.21, 0.79, 2.2], "O183": [-2.11, -1.37, -0.89], "Zr28": [-0.42, -2.2, -1.67], "O178": [-1.92, 1.28, -1.87], "O99": [-1.39, 2.61, 0.28], "O108": [0.07, -1.37, 2.74], "O223": [1.01, 1.73, -2.42], "O92": [0.0, -3.42, 0.01], "O202": [-3.06, -0.92, 1.45], "Zr27": [-0.58, 3.08, -1.78], "Zr29": [0.18, 3.48, 1.41], "O97": [1.06, 2.38, 2.92], "O75": [-0.79, -1.51, -3.54], "O187": [3.75, -0.64, -1.07], "O221": [-3.85, 1.52, 0.04], "O120": [2.23, 0.08, 3.73], "O85": [2.89, 0.23, -3.28], "O203": [3.95, 1.87, -0.38], "O216": [0.59, -3.85, -2.44], "O212": [-2.19, -3.78, -1.56]}}, "change of HSE06's formation energy in a cell of twice the area, eV": 0.01}], "to_add_to_HSE06's_formation_energies_eV": {"with O from amorphous ZrO₂ that is in equilibrium with the element Zr": -5.16}, "charges_tried_and_not_held": {"r²SCAN": {"−1": "an electron lay in the stack's own empty states, wholly or in part", "−2": "an electron lay in the stack's own empty states, wholly or in part"}}, "agreement_of_the_functionals": {"formation_energies_of_one_sign": "3 of 3"}, "run_times": ["r²SCAN relaxation in our DFT code, 16 runs (224 to 225 atoms): 62 to 676 s each on 16 vCPUs (AMD EPYC, AMD EPYC 9755, Intel Xeon).", "search of the defect's forms with the learned potential PET-MAD, 2 runs (224 atoms): 295 to 304 s each on 16 vCPUs (AMD EPYC, Intel Xeon).", "r²SCAN single point with a search for lower states in our DFT code, 4 runs (224 to 225 atoms): 164 to 792 s each on 16 vCPUs (AMD EPYC, Intel Xeon, Intel Xeon 6975P-C).", "r²SCAN rough single points on the proposed forms in our DFT code, 3 runs (224 atoms): 29 to 325 s each on 16 vCPUs (AMD EPYC, Intel Xeon, Intel Xeon 6975P-C).", "r²SCAN relaxation in our DFT code (224 atoms): 14 s on one H100.", "relaxations with a learned potential, and not DFT, 6 runs (224 atoms): 7 to 16 s each on one shared H100.", "HSE06 relaxation in our DFT code, 4 runs (224 to 225 atoms): 355 to 745 s each on 16 vCPUs (AMD EPYC, Intel Xeon).", "HSE06 single point with a search for lower states in our DFT code, 7 runs (224 to 225 atoms): 619 to 5,372 s each on 32 vCPUs (AMD EPYC, AMD EPYC 9755, Intel Xeon).", "HISS single point with a search for lower states in our DFT code, 4 runs (224 to 225 atoms): 663 to 1,002 s each on 32 vCPUs (AMD EPYC, Intel Xeon).", "TASK single point with a search for lower states in our DFT code, 4 runs (224 to 225 atoms): 143 to 529 s each on 16 vCPUs (AMD EPYC, Intel Xeon).", "HSE06 relaxation in our DFT code (450 atoms): 30 s on one H200.", "HSE06 relaxation in our DFT code, 3 runs (449 atoms): 49 to 121 s each on one H100."]}